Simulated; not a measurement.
{"formula": "C14H13N3O", "space_group": "P2_1", "property": "spin–orbit splittings at the band edges", "method": {"name": "r²SCAN with spin–orbit coupling", "program": "dft", "known_error": "In our tests on 11 semiconductors with no atom heavier than tellurium, r²SCAN's split-off energies were typically 5% under the measured ones (in Carrier and Wei, arXiv:cond-mat/0403409), while its gaps are usually too narrow, and its spin splittings have had only one test against measurement (Sakano et al., arXiv:1205.3005)."}, "notes": ["The bands, and so the gap, were made self-consistent with spin–orbit coupling, with no atom moved.", "Coordinates of k are in the reciprocal axes of the conventional cell.", "The remaining notes are on the crystal's structure and ground state.", "In a crystal of molecules, the gap in r²SCAN+rVV10 was typically 35 to 45% narrower than by G₀W₀ in our tests."], "caution": "The crystal's structure or ground state is in some doubt; see the notes after the results.", "values": {"r²SCAN_gap_without_the_coupling_eV": 2.85, "r²SCAN_gap_with_the_coupling_eV": 2.85, "valence_top_at": "zone-boundary point k = (0.5, 0, 0)", "conduction_bottom_at": "zone-boundary point k = (0.5, 0, 0)", "valence_spin_splitting_meV": 0, "valence_spin_splitting_coefficient_α_eV_Å": "under 0.05", "conduction_spin_splitting_meV": 0, "conduction_spin_splitting_coefficient_α_eV_Å": "under 0.05"}, "structure": {"cell": {"a": 6.194, "b": 9.009, "c": 10.614, "beta": 103.32}, "sites": [["C", "2a", 0.082, 0, 0.1608], ["C", "2a", -0.0429, 0.5381, 0.9698], ["C", "2a", -0.0062, 0.6181, 0.4655], ["C", "2a", 0.0749, 0.4109, 0.8005], ["C", "2a", 0.0951, 0.5921, 0.3621], ["C", "2a", 0.1465, 0.4907, 0.0569], ["C", "2a", 0.2838, 0.0575, 0.2542], ["C", "2a", 0.1044, 0.7103, 0.5624], ["C", "2a", 0.2642, 0.36, 0.8876], ["C", "2a", 0.3037, 0.4006, 0.018], ["C", "2a", 0.3031, 0.6568, 0.3587], ["C", "2a", 0.368, 0.7595, 0.9286], ["C", "2a", 0.3129, 0.7743, 0.56], ["C", "2a", 0.4157, 0.7486, 0.46], ["H", "2a", 0.1663, 0.0703, 0.534], ["H", "2a", 0.1579, 0.1079, 0.9942], ["H", "2a", 0.0502, 0.3807, 0.6992], ["H", "2a", 0.2847, 0.0252, 0.3532], ["H", "2a", 0.0299, 0.7376, 0.6424], ["H", "2a", 0.2406, 0.7359, 0.8421], ["H", "2a", 0.4367, 1.0152, 0.2322], ["H", "2a", 0.2927, 0.1785, 0.25], ["H", "2a", 0.2927, 0.8099, 1.0018], ["H", "2a", 0.4527, 0.6573, 0.9672], ["H", "2a", 0.3793, 0.2883, 0.8535], ["H", "2a", 0.4264, 0.2993, 0.5423], ["H", "2a", 0.3912, 0.846, 0.6397], ["O", "2a", 0.4811, 0.3592, 0.1103], ["N", "2a", 0.0199, 0.5163, 0.2512], ["N", "2a", 0.1789, 0.538, 0.1878], ["N", "2a", 0.3522, 0.6205, 0.245]], "relaxed_in": "r²SCAN+rVV10", "starting_structure": "a measured one from the Crystallography Open Database"}, "ground_state": {"method": "r²SCAN+rVV10", "program": "dft", "energy_above_hull_meV_per_atom": 246, "magnetic_order": "none"}, "notes_on_the_results": {"notes": ["Without the coupling, neither edge is a threefold level that lies clear of the other bands, so no split-off energy is given.", "Spins at the valence edge: the band's two branches lie within 1 meV of each other. Near the zone-boundary point k = (0.5, 0, 0) they have no splitting that is linear in k, or one with a coefficient under 0.05 eV Å.", "Spins at the conduction edge: the band's two branches lie within 1 meV of each other. Near the zone-boundary point k = (0.5, 0, 0) they have no splitting that is linear in k, or one with a coefficient under 0.05 eV Å.", "The remaining notes are on the crystal's structure and ground state.", "The crystal's relaxation moved far from the starting structure.", "Its volume ends 9% smaller and its cell's a ends 13% shorter than in the measured structure from which it began. The calculation leaves out thermal and zero-point expansion."]}, "run_times": {"this_property": ["r²SCAN single point, 2 runs (62 atoms): 8 s (20 k-points) and 17 s (60 k-points) on 16 vCPUs (AMD EPYC).", "r²SCAN single point with band energies, 3 runs (62 atoms, 20 k-points): from 11 s (bands at 10 k-points) to 57 s (bands at 69 k-points) on 16 vCPUs, summing to 89 s.", "r²SCAN+SOC single point with band energies (62 atoms, 20 k-points, with a search for the band edges over many further k-points): 83 s on 16 vCPUs (AMD EPYC).", "Together these used 53 vCPU-minutes."]}}